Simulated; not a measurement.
{"formula": "YCu3Se3", "space_group": "R-3", "property": "electric field gradients and quadrupole couplings", "method": {"name": "r²SCAN", "program": "dft", "known_error": "In our tests on 74 crystals, 83 quadrupole couplings of various elements lay typically 10% from the measured ones, and within 25% four times in five, though small ones can be far off."}, "notes": ["The gradients are for atoms at rest. Vzz is the tensor's principal value of largest size. A coupling is the size of eQVzz/h, for the isotope's tabulated quadrupole moment Q (Stone, IAEA, INDC(NDS)-0833, 2021).", "The remaining notes are on the crystal's structure and ground state.", "r²SCAN puts Cu's and Ag's filled d levels too high, so such a compound's gap is typically 0.6 to 1.1 eV too narrow, and can close."], "values": {"sites": {"Y": {"Vzz_1e21_V_per_m2": 0.45, "asymmetry": 0.0}, "Cu": {"Vzz_1e21_V_per_m2": -1.02, "asymmetry": 0.36, "Vzz_axis": "at 17° to its shortest bond (to Se)", "isotope": "63Cu", "quadrupole_coupling_size_MHz": 5.42, "highest_NQR_line_MHz": 2.77}, "Se": {"Vzz_1e21_V_per_m2": -1.41, "asymmetry": 0.78}}}, "structure": {"cell": {"a": 6.95, "c": 19.821}, "sites": [["Y", "6c", 0, 0, 0.1663], ["Cu", "18f", 0.004, 0.3537, 0.6257], ["Se", "18f", 0.0018, 0.3246, 0.4175]], "relaxed_in": "r²SCAN", "starting_structure": "a calculated one from the Materials Project"}, "ground_state": {"method": "r²SCAN", "program": "dft", "energy_above_hull_meV_per_atom": 17, "magnetic_order": "none"}, "notes_on_the_results": {"notes": ["By Löwdin's projections, Cu's d orbitals hold 9.83 electrons, and dxy + dx²−y² − (dxz + dyz)/2 − dz² is +0.02, with z along the axis of Vzz. These counts move charge from anions to cations, so they compare only between sites with like neighbours, and to about 0.03 electron. A positive imbalance makes Vzz more positive, but uneven p orbitals, which aren't counted, often outweigh it."]}, "run_times": {"this_property": ["r²SCAN single point with electric field gradients (14 atoms, 162 k-points): 25 s on 4 vCPUs (AMD EPYC).", "r²SCAN single point (14 atoms, 162 k-points): 35 s on 4 vCPUs (AMD EPYC).", "Together these used 4.0 vCPU-minutes."]}}